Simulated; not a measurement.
{"formula": "Ag2MgGeO4", "space_group": "I-4", "property": "Raman spectrum", "method": {"name": "harmonic modes at Γ, from force constants, Born charges and Raman tensors by perturbation theory in r²SCAN, with Placzek's formula for a powder's areas at 532 nm and 300 K, off resonance", "program": "The DFT code, with our own scripts for the modes, their symmetries and their areas", "known_error": "In our tests on 40 insulators, half of 110 measured Raman lines were met within 1.4%, and nine in ten within 7%; the line of largest area was the one that is measured strongest in 8 of 10 crystals (whose spectra we took from memory), and no efficiency was set against a measured one."}, "notes": ["Strongest means of largest area. Widths aren't calculated, and a narrow line may stand taller.", "Only a few kinds of bond are examined in naming a mode's motion, so it may also stretch others.", "Stability away from Γ wasn't calculated.", "The remaining notes are on the crystal's structure and ground state.", "r²SCAN puts Cu's and Ag's filled d levels too high, so such a compound's gap is typically 0.8 to 1.5 eV too narrow, and can close."], "caution": "Some of these results are doubtful; see the notes after them.", "structure": {"cell": {"a": 5.054, "c": 8.599}, "sites": [["Ag", "2a", 0, 0, 0], ["Ag", "2c", 0, 0.5, 0.25], ["Mg", "2b", 0, 0, 0.5], ["Ge", "2d", 0, 0.5, 0.75], ["O", "8g", 0.1624, 0.2665, 0.6324]], "relaxed_in": "r²SCAN", "starting_structure": "a calculated one from the Alexandria database"}, "values": {"lines_allowed_by_symmetry": 15, "strongest_line_cm-1": 403, "strongest_line_percent_of_area": 40, "strongest_line_efficiency_1e-9_per_cm_per_sr": 250, "total_efficiency_1e-9_per_cm_per_sr": 640, "lines": [{"frequency_cm-1": 45, "symmetry": "B", "area_percent_of_strongest": null, "kinetic_energy_and_motion": "Ag 88%"}, {"frequency_cm-1": 50, "symmetry": "E", "area_percent_of_strongest": 1, "kinetic_energy_and_motion": "Ag 88%"}, {"frequency_cm-1": 70, "symmetry": "B", "area_percent_of_strongest": 21, "kinetic_energy_and_motion": "Ag 53%, Ge 19%, O 18%"}, {"frequency_cm-1": 134, "symmetry": "E", "area_percent_of_strongest": "<1", "kinetic_energy_and_motion": "Ag 43%, Ge 29%, O 19%"}, {"frequency_cm-1": 229, "symmetry": "E", "area_percent_of_strongest": "<1", "kinetic_energy_and_motion": "O 81%"}, {"frequency_cm-1": 306, "symmetry": "E", "area_percent_of_strongest": 7, "kinetic_energy_and_motion": "O 41%, Mg 31%, Ge 26%"}, {"frequency_cm-1": 310, "symmetry": "B", "area_percent_of_strongest": 1, "kinetic_energy_and_motion": "O 76%, Mg 19%"}, {"frequency_cm-1": 335, "symmetry": "B", "area_percent_of_strongest": 4, "kinetic_energy_and_motion": "O 44%, Ge 28%, Mg 26%"}, {"frequency_cm-1": 337, "symmetry": "A", "area_percent_of_strongest": 8, "kinetic_energy_and_motion": "O 100%"}, {"frequency_cm-1": 403, "symmetry": "A", "area_percent_of_strongest": 100, "kinetic_energy_and_motion": "O 100%"}, {"frequency_cm-1": 475, "symmetry": "E", "area_percent_of_strongest": "<1", "kinetic_energy_and_motion": "O 50%, Mg 39%"}, {"frequency_cm-1": 479, "symmetry": "B", "area_percent_of_strongest": 2, "kinetic_energy_and_motion": "O 57%, Mg 35%"}, {"frequency_cm-1": 731, "symmetry": "B", "area_percent_of_strongest": 4, "kinetic_energy_and_motion": "O 83%; stretches Ge–O"}, {"frequency_cm-1": 737, "symmetry": "E", "area_percent_of_strongest": 4, "kinetic_energy_and_motion": "O 84%; stretches Ge–O"}, {"frequency_cm-1": 771, "symmetry": "A", "area_percent_of_strongest": 98, "kinetic_energy_and_motion": "O 100%; stretches Ge–O"}], "optical_modes_by_where_symmetry_allows_them": {"Raman": "3A", "Raman and infrared": "6B + 6E"}, "mean_electronic_permittivity": 4.13}, "ground_state": {"method": "r²SCAN", "program": "dft", "energy_above_hull_meV_per_atom": 42, "magnetic_order": "none"}, "notes_on_the_results": {"notes": ["Its lines under 50 cm⁻¹ aren't counted among the strongest, in the shares or in the efficiencies. They lie close to the laser's own line, and their areas go nearly as the inverse square of an unsure frequency. As calculated, and in percent of the strongest line above 50 cm⁻¹, the area is 6 at 45 cm⁻¹.", "The line at 771 cm⁻¹ is 98% as strong as the strongest, so a small error could make them change places.", "In the vibration at 403 cm⁻¹, with the largest move of an atom taken as 0.1 Å, the first-order changes of length include +0.02 Å for Ge–O (1.76 Å long), +0.07 Å for Mg–O (1.95 Å long) and −0.07 to −0.06 Å for Ag–O (2.37 to 2.40 Å long).", "With a least direct gap of only 1.00 eV in r²SCAN, the Raman strengths are rough, and in our test a gap of 1.2 eV gave ZnO the wrong strongest line. They grow fast as a gap narrows, so any error in the gap shows in them, and a laser of 2.33 eV that is near the real gap, or above it, gives other strengths, by resonance.", "Polar modes are given at their transverse frequencies, with only the Raman area that is scattered within about 15 cm⁻¹ of those. Their longitudinal and oblique waves scatter at other frequencies, up to 786 cm⁻¹, and are left out of the lines, the total and the shares."]}, "run_times": {"this_property": ["r²SCAN DFPT Γ-point phonons, permittivity and Born charges with their ground state (8 atoms, 6×6×6 k-mesh, further k-points of its own for the field's response): 1.9 min on 4 vCPUs (AMD EPYC 9R45).", "r²SCAN DFPT Raman tensors and χ⁽²⁾ with their ground state (8 atoms, 5×5×5 k-mesh, 8×8×8 k-mesh for the density and further k-points of its own for the field's response): 4.0 min on 16 vCPUs (AMD EPYC).", "Together these used 71 vCPU-minutes."]}}